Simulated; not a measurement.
{"formula": "ScRu6Ga5", "space_group": "Cmmm", "property": "electric field gradients and quadrupole couplings", "method": {"name": "r²SCAN", "program": "dft", "known_error": "In our tests on 74 crystals, none a known magnet or with a U, 83 quadrupole couplings lay typically 10% from the measured ones, but small ones can be far off, and in four salts with nearly degenerate d orbitals Fe's Mössbauer splittings were mostly 1.6 to 3 times too large."}, "notes": ["The gradients are for atoms at rest. Vzz is the tensor's principal value of largest size. A coupling is the size of eQVzz/h, for the isotope's tabulated quadrupole moment Q (Stone, IAEA, INDC(NDS)-0833, 2021). A site's number counts its element's sites in the structure's order.", "The gradients are those of the magnetic state, whose order, uneven filling of the orbitals or slight distortion can give a site a gradient or an asymmetry that the structure's symmetry forbids. Where it makes a site's atoms differ, the largest is given. An NQR line leaves out the hyperfine field of that order, which would split it."], "caution": "Some of these results are doubtful; see the notes after them.", "structure": {"cell": {"a": 4.296, "b": 12.847, "c": 6.06}, "sites": [["Sc", "2a", 0, 0, 0], ["Ru", "4l", 0, 0.5, 0.2662], ["Ru", "8n", 0, 0.1739, 0.2528], ["Ga", "2d", 0, 0, 0.5], ["Ga", "4i", 0, 0.3402, 0], ["Ga", "4j", 0, 0.3345, 0.5]], "relaxed_in": "r²SCAN", "starting_structure": "a calculated one from the Alexandria database"}, "values": {"sites": {"Sc": {"Vzz_1e21_V_per_m2": -0.15, "asymmetry": 0.49, "isotope": "45Sc", "quadrupole_coupling_size_MHz": 0.798, "highest_NQR_line_MHz": 0.167}, "Ru1": {"Vzz_1e21_V_per_m2": -2.02, "asymmetry": 0.25, "isotope": "101Ru", "quadrupole_coupling_size_MHz": 22.4, "highest_NQR_line_MHz": 6.65}, "Ru2": {"Vzz_1e21_V_per_m2": 1.84, "asymmetry": 0.36, "isotope": "101Ru", "quadrupole_coupling_size_MHz": 20.4, "highest_NQR_line_MHz": 5.98}, "Ga1": {"Vzz_1e21_V_per_m2": 3.9, "asymmetry": 0.72, "Vzz_axis": "along b", "isotope": "69Ga", "quadrupole_coupling_size_MHz": 16.1, "highest_NQR_line_MHz": 8.74}, "Ga2": {"Vzz_1e21_V_per_m2": 1.89, "asymmetry": 0.26, "Vzz_axis": "along c", "isotope": "69Ga", "quadrupole_coupling_size_MHz": 7.8, "highest_NQR_line_MHz": 3.94}, "Ga3": {"Vzz_1e21_V_per_m2": -1.48, "asymmetry": 0.46, "Vzz_axis": "along b", "isotope": "69Ga", "quadrupole_coupling_size_MHz": 6.12, "highest_NQR_line_MHz": 3.16}}}, "ground_state": {"method": "r²SCAN", "program": "dft", "energy_above_hull_meV_per_atom": 8, "magnetic_order": "ferromagnetic", "kind_of_order_is_decided_in_this_method": false}, "notes_on_the_results": {"notes": ["By Löwdin's projections, Ga1's p orbital along the axis of Vzz holds 0.70 electrons, and the two across it 0.76 each on average; Ga2's p orbital along the axis of Vzz holds 0.72 electrons, and the two across it 0.78 each on average; Ga3's p orbital along the axis of Vzz holds 0.73 electrons, and the two across it 0.73 each on average. These counts move charge from anions to cations, so they compare only between sites with like neighbours, and to about 0.03 electron. In our tests an imbalance of under 0.2 electron followed the gradient poorly.", "At Sc, Ru1 and Ru2, a coarser mesh of k-points may change the gradient by up to a quarter, or by 0.04 × 10²¹ V/m² where it is small.", "The remaining notes are on the crystal's structure and ground state.", "The crystal lies 8 meV per atom above another structure of this formula, one built by analogy with a form of VRu₆Ga₅, in space group Immm.", "The magnetic order is undecided, since the lowest states are too close to rank with confidence. DFT often gives a metal weak moments that the real one lacks, so this one's may not be real."]}, "run_times": {"this_property": ["r²SCAN single point with electric field gradients, 2 runs (12 atoms, spin-polarised): 40 s (540 k-points) and 99 s (1,050 k-points) on 16 vCPUs (AMD EPYC).", "r²SCAN single point (12 atoms, 540 k-points, spin-polarised): 45 s on 16 vCPUs (AMD EPYC).", "Together these used 49 vCPU-minutes."]}}